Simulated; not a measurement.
{"series": "Ions by the loss of Me from SiMeIₙ, in the gas", "what_changes": "the number of I ligands, n", "about": "These values are gathered from the members' own records, and the series may have further members that aren't given here. A pair of members is compared in the methods that have both. The methods disagree on it if two put it in opposite orders, each by more than any stated margin, and it's otherwise too close to tell if one is within that margin. Signs are counted likewise. A percentage is null where the mean size is within the margin. Agreement between methods doesn't show that they're right.", "quantities": [{"quantity": "the threshold at 0 K of dissociative attachment, with the electron on what is lost, in eV", "methods_and_checks": ["A threshold is the least energy that an electron has to bring for the parts at rest, with no barrier or resonance calculated, and a negative one means that the step gives out energy. Single points in PySCF, in a triple-zeta basis with diffuse functions (quadruple zeta for CCSD(T)), on ωB97X-D3(BJ) structures, with a shared spin–orbit shift and, unless the value is vertical, zero-point energy. A member may never have been made. Each ion has the lowest form that any start reached. Other isomers weren't searched for, and may lie lower. Thresholds of attachment aren't checked against measurements."], "members": [{"member": "e⁻ + SiMe → Si + CH3⁻", "ωB97M-V": 2.98, "PBE0-D3(BJ)": 3.04, "r²SCAN-D4": 2.95, "B2GP-PLYP-D3(BJ)": 2.94, "CCSD(T)": 2.88}, {"member": "e⁻ + SiMeI → SiI + CH3⁻", "ωB97M-V": 3.05, "PBE0-D3(BJ)": 3.01, "r²SCAN-D4": 2.9, "B2GP-PLYP-D3(BJ)": 2.99, "CCSD(T)": 2.94}, {"member": "e⁻ + SiMeI2 → SiI2 + CH3⁻", "ωB97M-V": 1.99, "PBE0-D3(BJ)": 2.31, "r²SCAN-D4": 2.29, "B2GP-PLYP-D3(BJ)": 2.16, "CCSD(T)": 2.03}, {"member": "e⁻ + SiMeI3 → SiI3 + CH3⁻", "ωB97M-V": 3.65, "PBE0-D3(BJ)": 3.56, "r²SCAN-D4": 3.41, "B2GP-PLYP-D3(BJ)": 3.57, "CCSD(T)": 3.56}], "agreement": {"margin": 0.05, "all methods": {"on_each_member's_sign": {"agree": 4, "disagree": 0}, "on_each_pair's_order": {"agree": 5, "disagree": 0, "too_close_to_tell": 1}}, "PBE0-D3(BJ) against ωB97M-V": {"on_each_member's_sign": {"agree": 4, "disagree": 0}, "on_each_pair's_order": {"agree": 5, "disagree": 0, "too_close_to_tell": 1}, "mean_difference": 0.0625, "mean_absolute_difference_as_percent_of_the_mean_size": 4.4, "mean_absolute_difference_in_changes_between_members_as_percent_of_their_mean_size": 26.3}, "r²SCAN-D4 against ωB97M-V": {"on_each_member's_sign": {"agree": 4, "disagree": 0}, "on_each_pair's_order": {"agree": 5, "disagree": 0, "too_close_to_tell": 1}, "mean_difference": -0.03, "mean_absolute_difference_as_percent_of_the_mean_size": 6.2, "mean_absolute_difference_in_changes_between_members_as_percent_of_their_mean_size": 34.5}, "B2GP-PLYP-D3(BJ) against ωB97M-V": {"on_each_member's_sign": {"agree": 4, "disagree": 0}, "on_each_pair's_order": {"agree": 5, "disagree": 0, "too_close_to_tell": 1}, "mean_difference": -0.0025, "mean_absolute_difference_as_percent_of_the_mean_size": 3.0, "mean_absolute_difference_in_changes_between_members_as_percent_of_their_mean_size": 15.2}, "CCSD(T) against ωB97M-V": {"on_each_member's_sign": {"agree": 4, "disagree": 0}, "on_each_pair's_order": {"agree": 6, "disagree": 0}, "mean_difference": -0.065, "mean_absolute_difference_as_percent_of_the_mean_size": 2.9, "mean_absolute_difference_in_changes_between_members_as_percent_of_their_mean_size": 9.1}}}, {"quantity": "the threshold at 0 K of dissociative ionisation, in eV", "methods_and_checks": ["A threshold is the least energy that an electron has to bring for the parts at rest, with no barrier or resonance calculated, and a negative one means that the step gives out energy. Single points in PySCF, in a triple-zeta basis with diffuse functions (quadruple zeta for CCSD(T)), on ωB97X-D3(BJ) structures, with a shared spin–orbit shift and, unless the value is vertical, zero-point energy. A member may never have been made. Each ion has the lowest form that any start reached. Other isomers weren't searched for, and may lie lower. The check that follows covers only the members that are marked as within it. On 16 measured thresholds of dissociative ionisation (of halomethanes, three hydrides and three carbonyls), ωB97M-V is off by a mean of 0.25 eV (2.1%), which passes the limit of 3% that was set beforehand, as do its trends."], "members": [{"member": "e⁻ + SiMe → Si⁺ + CH3 + 2 e⁻", "ωB97M-V": 10.92, "PBE0-D3(BJ)": 11.16, "r²SCAN-D4": 11.12, "B2GP-PLYP-D3(BJ)": 10.89, "CCSD(T)": 11.04}, {"member": "e⁻ + SiMeI → SiI⁺ + CH3 + 2 e⁻", "ωB97M-V": 10.19, "PBE0-D3(BJ)": 10.27, "r²SCAN-D4": 10.12, "B2GP-PLYP-D3(BJ)": 10.09, "CCSD(T)": 10.17}, {"member": "e⁻ + SiMeI2 → SiI2⁺ + CH3 + 2 e⁻", "ωB97M-V": 10.8, "PBE0-D3(BJ)": 10.8, "r²SCAN-D4": 10.63, "B2GP-PLYP-D3(BJ)": 10.7, "CCSD(T)": 10.76}, {"member": "e⁻ + SiMeI3 → SiI3⁺ + CH3 + 2 e⁻", "ωB97M-V": 10.92, "PBE0-D3(BJ)": 10.78, "r²SCAN-D4": 10.59, "B2GP-PLYP-D3(BJ)": 10.7, "CCSD(T)": 10.81}], "agreement": {"margin": 0.05, "all methods": {"on_each_member's_sign": {"agree": 4, "disagree": 0}, "on_each_pair's_order": {"agree": 4, "disagree": 0, "too_close_to_tell": 2}}, "PBE0-D3(BJ) against ωB97M-V": {"on_each_member's_sign": {"agree": 4, "disagree": 0}, "on_each_pair's_order": {"agree": 4, "disagree": 0, "too_close_to_tell": 2}, "mean_difference": 0.045, "mean_absolute_difference_as_percent_of_the_mean_size": 1.1, "mean_absolute_difference_in_changes_between_members_as_percent_of_their_mean_size": 52.8}, "r²SCAN-D4 against ωB97M-V": {"on_each_member's_sign": {"agree": 4, "disagree": 0}, "on_each_pair's_order": {"agree": 4, "disagree": 0, "too_close_to_tell": 2}, "mean_difference": -0.0925, "mean_absolute_difference_as_percent_of_the_mean_size": 1.8, "mean_absolute_difference_in_changes_between_members_as_percent_of_their_mean_size": 73.2}, "B2GP-PLYP-D3(BJ) against ωB97M-V": {"on_each_member's_sign": {"agree": 4, "disagree": 0}, "on_each_pair's_order": {"agree": 4, "disagree": 0, "too_close_to_tell": 2}, "mean_difference": -0.113, "mean_absolute_difference_as_percent_of_the_mean_size": 1.1, "mean_absolute_difference_in_changes_between_members_as_percent_of_their_mean_size": 24.7}, "CCSD(T) against ωB97M-V": {"on_each_member's_sign": {"agree": 4, "disagree": 0}, "on_each_pair's_order": {"agree": 4, "disagree": 0, "too_close_to_tell": 2}, "mean_difference": -0.0125, "mean_absolute_difference_as_percent_of_the_mean_size": 0.7, "mean_absolute_difference_in_changes_between_members_as_percent_of_their_mean_size": 30.7}}}, {"quantity": "the threshold at 0 K of dissociative attachment, with the electron on what remains, in eV", "methods_and_checks": ["A threshold is the least energy that an electron has to bring for the parts at rest, with no barrier or resonance calculated, and a negative one means that the step gives out energy. Single points in PySCF, in a triple-zeta basis with diffuse functions (quadruple zeta for CCSD(T)), on ωB97X-D3(BJ) structures, with a shared spin–orbit shift and, unless the value is vertical, zero-point energy. A member may never have been made. Each ion has the lowest form that any start reached. Other isomers weren't searched for, and may lie lower. Thresholds of attachment aren't checked against measurements."], "members": [{"member": "e⁻ + SiMe → Si⁻ + CH3", "ωB97M-V": 1.75, "PBE0-D3(BJ)": 1.52, "r²SCAN-D4": 1.3, "B2GP-PLYP-D3(BJ)": 1.64, "CCSD(T)": 1.52}, {"member": "e⁻ + SiMeI → SiI⁻ + CH3", "ωB97M-V": 1.69, "PBE0-D3(BJ)": 1.37, "r²SCAN-D4": 1.15, "B2GP-PLYP-D3(BJ)": 1.5, "CCSD(T)": 1.48}, {"member": "e⁻ + SiMeI2 → SiI2⁻ + CH3", "ωB97M-V": 0.33, "PBE0-D3(BJ)": 0.37, "r²SCAN-D4": 0.26, "B2GP-PLYP-D3(BJ)": 0.37, "CCSD(T)": 0.3}, {"member": "e⁻ + SiMeI3 → SiI3⁻ + CH3", "ωB97M-V": 0.35, "PBE0-D3(BJ)": 0.36, "r²SCAN-D4": 0.24, "B2GP-PLYP-D3(BJ)": 0.37, "CCSD(T)": 0.36}], "agreement": {"margin": 0.05, "all methods": {"on_each_member's_sign": {"agree": 4, "disagree": 0}, "on_each_pair's_order": {"agree": 4, "disagree": 0, "too_close_to_tell": 2}}, "PBE0-D3(BJ) against ωB97M-V": {"on_each_member's_sign": {"agree": 4, "disagree": 0}, "on_each_pair's_order": {"agree": 5, "disagree": 0, "too_close_to_tell": 1}, "mean_difference": -0.125, "mean_absolute_difference_as_percent_of_the_mean_size": 14.6, "mean_absolute_difference_in_changes_between_members_as_percent_of_their_mean_size": 23.6}, "r²SCAN-D4 against ωB97M-V": {"on_each_member's_sign": {"agree": 4, "disagree": 0}, "on_each_pair's_order": {"agree": 5, "disagree": 0, "too_close_to_tell": 1}, "mean_difference": -0.292, "mean_absolute_difference_as_percent_of_the_mean_size": 28.4, "mean_absolute_difference_in_changes_between_members_as_percent_of_their_mean_size": 31.3}, "B2GP-PLYP-D3(BJ) against ωB97M-V": {"on_each_member's_sign": {"agree": 4, "disagree": 0}, "on_each_pair's_order": {"agree": 5, "disagree": 0, "too_close_to_tell": 1}, "mean_difference": -0.06, "mean_absolute_difference_as_percent_of_the_mean_size": 8.7, "mean_absolute_difference_in_changes_between_members_as_percent_of_their_mean_size": 14.6}, "CCSD(T) against ωB97M-V": {"on_each_member's_sign": {"agree": 4, "disagree": 0}, "on_each_pair's_order": {"agree": 4, "disagree": 0, "too_close_to_tell": 2}, "mean_difference": -0.115, "mean_absolute_difference_as_percent_of_the_mean_size": 11.7, "mean_absolute_difference_in_changes_between_members_as_percent_of_their_mean_size": 16.1}}}]}